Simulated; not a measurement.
{"formula": "YPO4", "space_group": "P2_1/c", "property": "elastic stiffness", "method": {"name": "r²SCAN, from the stresses under strains of about 1% with the atoms relaxed, at 0 K", "program": "dft", "known_error": "In our tests of r²SCAN on semiconductors and insulators without moments, the bulk modulus was typically 6% from the measured one (167 crystals), and the shear modulus 4%, mostly too high (57)."}, "notes": ["The constants are the independent ones, in Voigt's notation, with x along a and y in the plane of a and b.", "The first three moduli are a polycrystal's, as Hill's means of Reuss's and Voigt's bounds, and they give the sound speeds and the Debye temperature. The hydrostatic bulk modulus is a single crystal's, in the limit of zero pressure. The minimum conductivity is Cahill's estimate of what vibrations alone would carry in the same solid fully disordered, at high temperature, and isn't the crystal's.", "An elastically stable crystal can still have unstable vibrations.", "The remaining notes are on the crystal's structure and ground state.", "The gap in r²SCAN is typically 20 to 30% too narrow, by our tests."], "values": {"bulk_modulus_GPa": 136, "shear_modulus_GPa": 66.3, "young_modulus_GPa": 171, "poisson_ratio": 0.29, "elastically_stable": true, "elastic_constants_GPa": {"C11": 254, "C12": 71.1, "C13": 96.6, "C22": 248, "C23": 96.1, "C33": 204, "C44": 69.0, "C55": 63.3, "C66": 60.4, "C15": 5.5, "C25": -16.2, "C35": -14.8, "C46": -11.8}, "density_g_per_cm3": 4.48, "hydrostatic_bulk_modulus_GPa": 135, "bulk_modulus_bounds_GPa": [135, 137], "shear_modulus_bounds_GPa": [64.5, 68.0], "universal_anisotropy_index": 0.28, "bulk_over_shear_modulus": 2.06, "young_moduli_along_x_y_z_GPa": [202, 198, 144], "linear_compressibilities_along_x_y_z_per_TPa": [2.17, 2.39, 2.82], "longitudinal_sound_speed_km_per_s": 7.08, "transverse_sound_speed_km_per_s": 3.84, "mean_sound_speed_km_per_s": 4.29, "debye_temperature_K": 568, "minimum_lattice_thermal_conductivity_W_per_m_K": 1.6}, "measured": ["Measured on YPO4 (zircon, I41/amd): bulk modulus 149 GPa (300 K, synchrotron powder XRD).", "Measured on YPO4 (zircon, I41/amd): bulk modulus 132 GPa (ultrasound).", "Measured on YPO4 (xenotime (zircon type), I41/amd): density 4.307 g/cm³ (299 K, X-ray density, X-ray diffraction).", "Measured on YPO4 (xenotime, I41/amd): density 4.25 g/cm³.", "Measured on YPO4 (I41/amd): density 4.31 g/cm³."], "structure": {"cell": {"a": 6.292, "b": 6.777, "c": 7.912, "beta": 126.18}, "sites": [["Y", "4e", 0.1887, 0.1522, 0.2816], ["P", "4e", 0.311, 0.6603, 0.1981], ["O", "4e", 0.1208, 0.6616, 0.6144], ["O", "4e", 0.1807, -0.0014, 0.7475], ["O", "4e", 0.3447, 0.5993, 0.028], ["O", "4e", 0.4054, 0.2085, 0.1178]], "relaxed_in": "r²SCAN", "starting_structure": "a calculated one from the Materials Cloud three-dimensional crystals database, as copied in the data set Massive Atomic Diversity"}, "ground_state": {"method": "r²SCAN", "program": "dft", "energy_above_hull_meV_per_atom": 38, "magnetic_order": "none"}, "notes_on_the_results": {"notes": ["The remaining notes are on the crystal's structure and ground state.", "The crystal lies 38 meV per atom above another structure of this formula, a measured one (COD 1530427) in space group I4_1/amd."]}, "run_times": {"this_property": ["r²SCAN relaxation in a fixed cell for the elastic constants, 9 runs (24 atoms, 72 k-points): from 10 s (2 steps) to 25 s (5 steps) on 16 vCPUs (AMD EPYC), summing to 2.8 min."]}}